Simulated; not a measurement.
{"formula": "Sr2Zn2As3", "space_group": "C2/m", "property": "quasiparticle band gap", "method": {"name": "G₀W₀ from r²SCAN, without phonons or spin–orbit coupling, but for the values that name the coupling", "program": "dft", "known_error": "In our tests on 44 semiconductors without heavy atoms, none an oxide, G₀W₀ from r²SCAN missed the measured band gap by 0.15 eV on average, and was more often too wide."}, "notes": ["For the gap with spin–orbit coupling, each band edge is moved as the coupling moves it in r²SCAN.", "The DFT code gives the quasiparticle levels, and our own scripts extrapolate them in plane waves and k-points and interpolate them onto a denser mesh of k-points.", "Coordinates of k are in the reciprocal axes of the conventional cell."], "structure": {"cell": {"a": 16.28, "b": 4.28, "c": 11.967, "beta": 126.31}, "sites": [["Sr", "4i", 0.1069, 0, 0.4505], ["Sr", "4i", 0.2337, 0, 0.8369], ["Zn", "4i", 0.0879, 0, 0.1493], ["Zn", "4i", 0.4618, 0, 0.187], ["As", "4i", 0.109, 0, 0.9563], ["As", "4i", 0.3498, 0, 0.7059], ["As", "4i", 0.4252, 0, 0.3751]], "relaxed_in": "r²SCAN", "starting_structure": "a measured one from the Crystallography Open Database"}, "values": {"band_gap_eV": 0.8, "gap_type": "indirect", "valence_top_at": "zone-boundary point k = (1, 0, 0)", "conduction_bottom_at": "near k = (0.12, 0, 0.23)", "least_direct_gap_eV": 0.87, "least_direct_gap_at": "near k = (0.2, 0, 0.23)", "numerical_error_eV": 0.07, "quasiparticle_weight_at_valence_top": 0.75, "quasiparticle_weight_at_conduction_bottom": 0.77, "gap_between_the_same_states_in_r²SCAN_eV": 0.36, "gap_between_the_same_states_with_bare_exchange_eV": 5.1, "band_gap_with_spin_orbit_eV": 0.8, "gap_type_with_spin_orbit": "indirect, but nearly direct", "least_direct_gap_with_spin_orbit_eV": 0.86}, "ground_state": {"method": "r²SCAN", "program": "dft", "energy_above_hull_meV_per_atom": 0, "band_gap_eV": 0.34, "magnetic_order": "none"}, "notes_on_the_results": {"notes": ["On 24 k-points, with the screening and the empty bands cut off at 100 eV, G₀W₀'s gap is an unconverged 0.81 eV. Extrapolating the mesh, from 10 and 24 points, changes that by −0.03 eV. Extrapolating the basis, by runs with harder PAW files and cutoffs of up to 260 eV on a coarser mesh, and by a remainder that is fitted to higher cutoffs in small cells, changes it by +0.02 eV. An edge lies between the mesh's points, where the correction is interpolated. The numerical error is about ±0.07 eV, mostly from the basis.", "Spin–orbit coupling changes r²SCAN's gap by under 0.02 eV."]}, "run_times": {"this_property": ["G₀W₀@r²SCAN quasiparticle energies with their ground state, 3 runs (14 atoms): from 23 s (3 k-points, 852 bands, 100 eV screening cutoff) to 61 s (10 k-points, 852 bands, 100 eV screening cutoff) on 4 vCPUs (Intel Xeon), summing to 1.9 min.", "G₀W₀@r²SCAN quasiparticle energies with their ground state, 2 runs (14 atoms): 11 s (3 k-points, 1,722 bands, 165 eV screening cutoff) and 17 s (24 k-points, 852 bands, 100 eV screening cutoff) on 16 vCPUs (AMD EPYC).", "G₀W₀@r²SCAN quasiparticle energies with their ground state (14 atoms, 3 k-points, 3,303 bands, 260 eV screening cutoff): 50 s on 60 vCPUs (Intel Xeon).", "r²SCAN single point with band energies, 2 runs (14 atoms, 81 k-points): 17 s (bands at 2 k-points) and 22 s (bands at 8 k-points) on 4 vCPUs (Intel Xeon).", "r²SCAN+SOC single point with band energies (14 atoms, 54 k-points, with a search for the band edges over many further k-points): 13 s on 16 vCPUs (AMD EPYC).", "Together these used 71 vCPU-minutes."]}}